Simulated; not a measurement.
{"formula": "LaNiIr", "space_group": "P-6m2", "property": "orbital make-up of the electronic states", "method": {"name": "r²SCAN, with Löwdin's projections of the states", "program": "our DFT code", "known_error": "In our tests on 61 crystals, our DFT code and VASP agreed within 0.05 eV on a centre and 1 point on a share nine times in ten, but another choice of orbitals often changes a share by 10 to 60% of itself, and typically moves a centre by 0.1 eV, or by 0.3 for an early metal's d and 0.7 for a metal's p."}, "notes": ["Our DFT code projects the states on free atoms' orbitals, made orthogonal by Löwdin's method, and our own script averages over energy, so counts and shares are approximate.", "A shell's centre is the mean energy of the middle 80% of its filled states, over all its element's atoms, and its marks are the means around their 10% and 90% points. Its count includes its share of the bonds, so a formally empty shell has one too.", "Energies are from the Fermi level, and states are counted down to −12 eV, or −17 for La 5d. A shell may have gaps between its marks, so its centre is a mean and needn't be a level. Weight in a distant band can pull a mark far out, and the centre too.", "Densities of states are of both spins, and are converged to about 5%, except beside narrow peaks and in dips. Those at the Fermi level are averaged over about 0.1 eV, so beside a steep edge they take in its tail.", "The rest of the states lies in shells that aren't named, such as most elements' outer s, or in no orbital, as between the atoms. Most metals' empty p shells aren't projected on, so their neighbours' counts and shares take in part of that weight.", "The d shell of La is wide enough to take in part of the neighbours' states, so its weight in the filled states and at the Fermi level can be too high.", "The f shell of La is empty in the free atom, so its count is mixed in from other states, and its weight in the filled states and at the Fermi level depends much on the projection.", "These states are calculated without spin–orbit coupling, which would split Ir 5d."], "values": {"filled_shells": {"La 5d": {"electrons_per_atom": 2.1, "centre_eV": -2.54, "lower_mark_eV": -4.6, "upper_mark_eV": -0.8}, "La 4f": {"electrons_per_atom": 0.2, "centre_eV": -1.62, "lower_mark_eV": -3.4, "upper_mark_eV": -0.3}, "Ni 3d": {"electrons_per_atom": 8.8, "centre_eV": -1.74, "lower_mark_eV": -3.4, "upper_mark_eV": -0.4}, "Ir 5d": {"electrons_per_atom": 8.1, "centre_eV": -2.37, "lower_mark_eV": -3.7, "upper_mark_eV": -0.5}}, "states_at_the_fermi_level_per_eV_per_atom": null, "mean_states_per_eV_per_atom_in_ranges_from_the_fermi_level": {"−1.5 to 0 eV": 1.67, "−0.3 to 0 eV": 1.36, "0 to 0.3 eV": 0.12, "0 to 1.5 eV": 0.57}, "shares_at_the_fermi_level_percent": {"Ir 5d": 39, "Ni 3d": 36, "La 5d": 8, "La 4f": 2, "the rest": 15}, "states_at_the_fermi_level_per_eV_per_atom_of_its_element": null}, "structure": {"cell": {"a": 4.147, "c": 4.116}, "sites": [["La", "1a", 0, 0, 0], ["Ni", "1d", "1/3", "2/3", 0.5], ["Ir", "1f", "2/3", "1/3", 0.5]], "relaxed_in": "r²SCAN", "starting_structure": "a calculated one from the Alexandria database"}, "ground_state": {"method": "r²SCAN", "program": "our DFT code", "energy_above_hull_meV_per_atom": 33, "magnetic_order": "none"}, "notes_on_the_results": {"notes": ["No value is given for the states at the Fermi level, since the states vary too steeply with energy there for an average to describe them.", "Within 1.5 eV of the Fermi level the density of states, per eV and atom and averaged over about 0.1 eV, is highest (2.77) at the lower end of that range. Within 1.5 eV of the Fermi level it is lowest (0.084) at +0.25 eV.", "The remaining notes are on the crystal's structure and ground state.", "Another structure of this formula, one from Alexandria in space group Imma, lies 27 meV per atom below the crystal."]}, "run_times": {"this_property": ["Our DFT code, r²SCAN single point with density of states (3 atoms, 900 k-points, 5,184-point k-mesh for the density of states): 32 s on 4 vCPUs (Intel Xeon)."]}}